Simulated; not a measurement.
{"material": "amorphous SiO₂/largely crystalline HfO₂ with an oxide layer of V, at 10.9×10¹⁴ cations/cm²", "family": "thinner and thicker dipole layers between amorphous silica and largely crystalline hafnia", "design": {"dopant": "V", "codopant": null, "share": 50, "cations": 12}, "added_cations_1e14_per_cm2": {"V": 10.88}, "method": "Learned potentials made this structure. NEP89 quenched the two films, and PET-MAD relaxed them, and then, with every mass set to 25 u, melted the middle of the stack at 5000 K, held it at 3200 K for 4.5 ps, cooled it to 1400 K in 9 ps and then to 100 K, and relaxed it. r²SCAN at 500 eV (PAW, Γ point, dipole correction) then relaxed it for up to 12 steps, towards 0.12 eV/Å. Atoms tagged 0 stayed where the potentials put them, and those tagged 2 moved as one body. The undoped stacks' and crystalline oxides' values were calculated beforehand in the DFT code, with the same PAW files. A threshold shift is the vacuum step of a blank, which is the same stack with a layer of HfO₂, less this stack's. Each film's order is measured by the strongest Bragg peak of its outermost 12 cations, which is 1 in a perfect crystal. With only that many atoms, even a glass has a sizeable peak by chance. They are mostly atoms that are held during the melt, so either film can be less ordered nearer the layer. A cell counts only if a chain of bonds to oxygen joins the silica to the hafnia. By our own rule, a bond is within 1.25 times the sum of two covalent radii, or 3.1 Å for Ag, Cd, Hg, Tl, Pb, Bi and Po. This test wasn't applied to the blank's cells, or to those of the check against measurements. The blank's layer has as many cations as this one. What HSE06 adds to the blank is taken from a blank with eight.", "check_against_measurements": "At this dose the method failed its check. With La, Al and Y, mean shifts from the blank were 0.37 V off, where predicting no shift gives 0.29, though the three came out in the measured order. From the stack with no layer, which wasn't the check's zero, they were 0.20 V off. The measured values were interpolated or scaled from other doses, and the other elements and quantities are unchecked at this one. No measured shift was compared for V.", "limits": "There is no silicon channel, gate metal or fixed charge, and the layer was put at the interface by hand. The potentials have no explicit long-range electrostatics. PET-MAD's energies favour large dipoles more than r²SCAN's do, so it probably exaggerates differences between layers. The slab's free faces can set its gap. The melt's height is fixed by an assumed volume for each oxide, which the added thickness mostly repeats.", "zero_of_the_shifts": "The blank only adds HfO₂ to HfO₂, which should shift nothing, yet its vacuum step lies 0.41 ± 0.05 V from that of the stack with no layer, for an unknown cause. So the zero of these shifts is unsure by about that much, and those from the blank were mostly more negative than the measured ones.", "threshold_shift_of_all_cells_V": {"mean": -0.652, "standard_error": 0.079, "cells": 111, "mean_from_the_stack_with_no_layer": -0.259}, "r2SCAN": {"vacuum_step_hafnia_less_silica_eV": -1.334, "slab_gap_eV": 1.887, "highest_filled_state_shares": {"O": 0.95, "Si": 0.0, "Hf": 0.04, "V": 0.01}, "lowest_empty_state_shares": {"O": 0.24, "Si": 0.0, "Hf": 0.03, "V": 0.73}, "threshold_shift_V": -0.511, "largest_force_left_eV_per_angstrom": 0.076, "dopants": {"V": {"effective_coordination_number": 3.91, "oxygen_bond_angstrom": 1.726, "share_of_its_oxygens_on_Si": 0.14, "share_of_its_oxygens_on_Hf": 0.64}}, "strongest_Bragg_peak_of_the_outermost": {"Hf": 1.0, "Si": 0.56}, "fewest_bonds_to_cut_to_part_the_films": 4, "Si_O_Si_bridges": 45, "oxygens_on_one_Si": 6, "O_O_bonds": 0}, "structure_from_the_learned_potentials": {"cell_angstrom": [10.5, 10.5, 31.0], "elements": "O O Si O O O O Si Si O O Si O O O Si O O Si Si Si O O Si O O O Si O O Si Si O O O O O Si Si O O O Si Si O O Si O O Si O O O O O O O O O Si O Si Si O O O O Si Si O O Si O Hf O Hf O Hf Hf O O Hf Hf O O O O Hf O O O O O O O Hf O Hf O Hf O Hf O O Hf O O Hf O O O Hf O Hf O O O O O Hf O O O Hf O O O O Hf Hf O Hf Hf Hf O O O Hf O O O O O Hf O V V O O O O O O O V V O V V O O O O V O O O O O O V O V V V O O O O O O V O O O O", "tags": "011101000101001110010010000011001100010010101110111010100001101011110111112211121121222211222112111112122111222222221111121112121221121222211222111111111111111111111111111111111111111111", "positions_angstrom": [[2.293, 9.936, 7.014], [7.975, 0.563, 9.623], [3.14, 8.597, 12.879], [2.778, 5.931, 10.236], [10.026, 10.475, 7.22], [9.482, 6.343, 12.134], [7.614, 9.796, 5.911], [3.198, 8.731, 6.42], [0.568, 2.601, 8.488], [4.263, 1.764, 12.495], [9.346, 1.275, 5.123], [4.287, 0.456, 11.572], [1.461, 1.271, 8.495], [9.196, 4.045, 5.254], [5.678, 3.893, 12.061], [6.726, 6.199, 9.58], [7.122, 5.261, 17.057], [6.15, 9.936, 8.066], [1.002, 10.329, 7.914], [7.201, 3.986, 11.628], [3.392, 6.002, 7.296], [3.493, 7.612, 7.573], [7.931, 4.6, 12.928], [0.441, 7.893, 5.62], [5.853, 1.203, 6.105], [0.282, 7.858, 7.261], [1.754, 5.787, 7.363], [6.083, 5.442, 6.562], [8.004, 7.161, 9.912], [5.557, 0.361, 10.576], [0.398, 6.431, 8.072], [9.341, 2.633, 6.043], [7.233, 4.79, 10.208], [3.459, 3.53, 10.805], [2.081, 8.043, 5.348], [0.166, 2.857, 6.946], [4.703, 9.292, 5.938], [2.898, 4.437, 9.601], [6.062, 10.117, 6.45], [10.09, 9.16, 5.039], [5.855, 3.025, 18.264], [6.029, 2.026, 8.566], [3.872, 7.023, 10.738], [9.2, 10.286, 5.814], [1.083, 9.446, 9.302], [1.494, 3.794, 9.109], [2.25, 9.454, 10.416], [9.614, 5.577, 7.476], [9.894, 0.899, 11.442], [4.189, 3.356, 12.258], [9.752, 2.528, 9.415], [6.267, 6.156, 8.005], [4.283, 9.712, 12.613], [4.55, 5.86, 6.095], [1.827, 8.959, 11.923], [10.116, 6.56, 5.108], [7.469, 5.895, 5.789], [5.995, 3.833, 6.566], [8.076, 2.392, 7.023], [6.401, 0.567, 9.235], [2.953, 0.401, 10.63], [9.087, 5.544, 5.899], [8.863, 1.653, 10.435], [3.85, 4.76, 8.266], [9.732, 8.664, 11.188], [3.466, 8.432, 10.046], [5.396, 6.67, 10.373], [9.432, 7.153, 10.716], [6.465, 2.39, 7.048], [7.872, 2.561, 11.311], [0.091, 6.63, 9.651], [8.911, 5.727, 13.546], [6.292, 4.652, 22.29], [7.916, 4.106, 18.729], [4.619, 0.404, 23.952], [8.111, 1.666, 25.531], [9.601, 8.877, 19.509], [1.236, 5.448, 21.745], [4.492, 5.423, 21.68], [6.357, 2.817, 25.96], [9.272, 10.327, 17.642], [5.019, 9.314, 18.146], [9.857, 4.252, 24.428], [1.145, 5.034, 19.828], [4.618, 5.654, 23.946], [9.864, 0.375, 25.905], [1.108, 0.409, 23.947], [4.613, 6.913, 25.528], [1.376, 7.772, 19.149], [3.2, 2.61, 17.736], [9.867, 8.067, 25.958], [8.114, 8.382, 24.145], [4.616, 8.381, 24.139], [8.081, 3.376, 20.679], [2.638, 8.595, 14.401], [4.612, 1.666, 25.531], [9.802, 4.462, 17.506], [0.937, 9.679, 18.36], [8.988, 5.617, 19.674], [2.927, 8.534, 20.387], [2.971, 9.588, 22.269], [1.109, 1.666, 25.53], [5.421, 7.234, 21.396], [1.108, 3.133, 24.138], [1.11, 6.917, 25.525], [10.365, 1.575, 21.89], [9.957, 4.919, 14.545], [0.161, 6.216, 18.668], [6.368, 0.376, 25.902], [4.611, 3.128, 24.136], [2.861, 5.624, 25.89], [9.864, 9.504, 24.431], [8.107, 5.659, 23.948], [2.86, 4.247, 24.426], [8.109, 3.132, 24.14], [1.103, 5.657, 23.945], [6.676, 0.284, 18.361], [2.878, 4.367, 22.305], [4.236, 7.464, 18.918], [5.236, 5.964, 18.147], [4.779, 9.672, 20.294], [2.861, 8.064, 25.956], [4.099, 4.648, 19.693], [4.547, 0.611, 21.835], [9.873, 4.628, 22.298], [6.362, 5.624, 25.904], [1.018, 1.204, 18.069], [6.361, 8.066, 25.961], [6.131, 1.609, 16.622], [6.367, 9.499, 24.434], [8.119, 0.408, 23.949], [8.101, 5.283, 21.581], [8.175, 1.533, 21.707], [6.36, 4.251, 24.43], [2.581, 1.585, 22.035], [9.859, 2.818, 25.958], [2.861, 0.375, 25.898], [8.113, 6.914, 25.532], [2.86, 2.816, 25.956], [1.36, 10.132, 20.456], [4.167, 5.095, 16.689], [1.114, 8.384, 24.134], [9.858, 5.625, 25.9], [2.864, 9.5, 24.431], [8.13, 2.438, 17.364], [4.599, 4.474, 15.069], [6.414, 8.545, 21.05], [8.049, 9.964, 12.809], [6.004, 9.572, 22.387], [1.017, 6.125, 16.737], [0.183, 7.425, 14.363], [3.581, 4.073, 13.589], [1.574, 3.665, 15.939], [8.841, 7.218, 17.165], [9.563, 9.944, 12.386], [1.719, 1.96, 16.699], [10.368, 1.786, 15.798], [0.292, 4.764, 16.094], [8.126, 10.238, 19.144], [5.65, 5.547, 14.587], [0.028, 10.007, 13.903], [7.702, 0.784, 15.524], [2.841, 6.775, 21.434], [0.901, 8.767, 14.806], [0.772, 8.983, 16.511], [7.946, 7.465, 21.536], [4.936, 0.092, 16.628], [4.224, 1.873, 20.156], [6.065, 7.633, 16.967], [2.998, 9.646, 18.464], [1.241, 0.597, 21.97], [8.704, 1.208, 19.704], [9.0, 1.202, 16.524], [7.53, 6.78, 16.313], [9.448, 8.441, 21.213], [6.532, 5.352, 19.594], [2.39, 0.899, 15.756], [5.443, 2.974, 15.391], [6.826, 8.598, 19.335], [8.061, 6.684, 14.604], [0.031, 7.174, 21.394], [4.245, 3.032, 18.985], [3.722, 7.174, 12.353], [6.265, 1.636, 21.965], [7.933, 9.983, 21.029], [10.067, 9.544, 22.335]]}, "structure_after_r2SCAN": {"cell_angstrom": [10.5, 10.5, 31.0], "elements": "O O Si O O O O Si Si O O Si O O O Si O O Si Si Si O O Si O O O Si O O Si Si O O O O O Si Si O O O Si Si O O Si O O Si O O O O O O O O O Si O Si Si O O O O Si Si O O Si O Hf O Hf O Hf Hf O O Hf Hf O O O O Hf O O O O O O O Hf O Hf O Hf O Hf O O Hf O O Hf O O O Hf O Hf O O O O O Hf O O O Hf O O O O Hf Hf O Hf Hf Hf O O O Hf O O O O O Hf O V V O O O O O O O V V O V V O O O O V O O O O O O V O V V V O O O O O O V O O O O", "tags": "011101000101001110010010000011001100010010101110111010100001101011110111112211121121222211222112111112122111222222221111121112121221121222211222111111111111111111111111111111111111111111", "positions_angstrom": [[2.293, 9.936, 7.014], [8.014, 0.522, 9.534], [3.167, 8.558, 12.88], [2.838, 5.763, 10.363], [10.026, 10.475, 7.22], [9.387, 6.19, 11.933], [7.614, 9.796, 5.911], [3.198, 8.731, 6.42], [0.568, 2.601, 8.488], [4.288, 1.681, 12.436], [9.346, 1.275, 5.123], [4.339, 0.362, 11.53], [1.461, 1.271, 8.495], [9.196, 4.045, 5.254], [5.563, 3.861, 11.81], [6.729, 6.204, 9.555], [6.956, 5.125, 16.678], [6.15, 9.936, 8.066], [1.002, 10.329, 7.914], [7.113, 3.915, 11.479], [3.392, 6.002, 7.296], [3.493, 7.612, 7.573], [7.783, 4.489, 12.82], [0.441, 7.893, 5.62], [5.853, 1.203, 6.105], [0.282, 7.858, 7.261], [1.754, 5.787, 7.363], [6.083, 5.442, 6.562], [7.998, 7.19, 9.813], [5.629, 0.296, 10.571], [0.398, 6.431, 8.072], [9.341, 2.633, 6.043], [7.264, 4.781, 10.116], [3.397, 3.266, 10.609], [2.081, 8.043, 5.348], [0.166, 2.857, 6.946], [4.703, 9.292, 5.938], [2.886, 4.361, 9.557], [6.062, 10.117, 6.45], [10.09, 9.16, 5.039], [5.69, 2.867, 17.828], [6.029, 2.026, 8.566], [3.886, 6.923, 10.786], [9.2, 10.286, 5.814], [1.081, 9.435, 9.298], [1.444, 3.837, 9.063], [2.25, 9.377, 10.405], [9.614, 5.577, 7.476], [9.84, 0.862, 11.429], [4.12, 3.232, 12.06], [9.759, 2.526, 9.423], [6.267, 6.156, 8.005], [4.332, 9.64, 12.592], [4.55, 5.86, 6.095], [1.846, 8.95, 11.943], [10.116, 6.56, 5.108], [7.469, 5.895, 5.789], [5.995, 3.833, 6.566], [8.076, 2.392, 7.023], [6.426, 0.561, 9.212], [3.026, 0.288, 10.57], [9.087, 5.544, 5.899], [8.851, 1.618, 10.384], [3.85, 4.76, 8.266], [9.742, 8.601, 11.178], [3.399, 8.281, 10.05], [5.423, 6.648, 10.399], [9.411, 7.128, 10.622], [6.465, 2.39, 7.048], [7.776, 2.485, 11.199], [0.13, 6.629, 9.642], [8.801, 5.62, 13.325], [6.194, 4.457, 21.843], [7.776, 3.944, 18.323], [4.525, 0.187, 23.485], [8.017, 1.449, 25.064], [9.512, 8.676, 19.045], [1.132, 5.231, 21.281], [4.404, 5.225, 21.234], [6.263, 2.6, 25.493], [9.05, 10.151, 17.128], [4.897, 9.188, 17.661], [9.763, 4.035, 23.962], [0.994, 4.892, 19.359], [4.524, 5.437, 23.48], [9.77, 0.158, 25.438], [1.014, 0.192, 23.481], [4.519, 6.696, 25.061], [1.308, 7.648, 18.795], [3.023, 2.376, 17.343], [9.773, 7.85, 25.491], [8.02, 8.165, 23.678], [4.522, 8.164, 23.673], [7.973, 3.18, 20.241], [2.616, 8.557, 14.385], [4.518, 1.449, 25.064], [9.65, 4.299, 17.141], [0.888, 9.569, 17.984], [8.815, 5.453, 19.258], [2.864, 8.318, 19.964], [2.89, 9.399, 21.818], [1.015, 1.45, 25.063], [5.272, 7.07, 20.918], [1.014, 2.916, 23.671], [1.016, 6.7, 25.058], [10.257, 1.382, 21.461], [9.864, 4.824, 14.282], [-0.009, 6.167, 18.321], [6.274, 0.159, 25.436], [4.517, 2.911, 23.669], [2.766, 5.407, 25.423], [9.77, 9.287, 23.965], [8.013, 5.442, 23.481], [2.766, 4.03, 23.959], [8.014, 2.915, 23.673], [1.008, 5.44, 23.478], [6.512, 0.158, 17.916], [2.786, 4.163, 21.833], [4.123, 7.342, 18.493], [5.098, 5.81, 17.767], [4.702, 9.524, 19.83], [2.767, 7.847, 25.489], [3.944, 4.487, 19.243], [4.455, 0.435, 21.378], [9.781, 4.401, 21.841], [6.268, 5.407, 25.437], [0.738, 1.086, 17.638], [6.267, 7.849, 25.495], [6.0, 1.492, 16.174], [6.273, 9.282, 23.967], [8.025, 0.192, 23.482], [8.008, 5.098, 21.158], [8.079, 1.332, 21.232], [6.266, 4.034, 23.964], [2.493, 1.412, 21.632], [9.765, 2.601, 25.491], [2.767, 0.158, 25.432], [8.019, 6.697, 25.065], [2.766, 2.599, 25.489], [1.29, 10.009, 20.028], [3.981, 4.926, 16.369], [1.019, 8.167, 23.667], [9.764, 5.408, 25.433], [2.77, 9.283, 23.964], [7.991, 2.273, 16.979], [4.48, 4.418, 14.752], [6.283, 8.375, 20.57], [7.888, 9.892, 12.622], [5.915, 9.378, 21.923], [0.893, 5.989, 16.439], [0.234, 7.278, 14.003], [3.441, 4.023, 13.307], [1.503, 3.54, 15.602], [8.663, 7.063, 16.87], [9.431, 9.895, 12.319], [1.527, 1.822, 16.298], [10.199, 1.813, 15.365], [0.196, 4.614, 15.803], [7.98, 10.046, 18.634], [5.515, 5.542, 14.322], [-0.185, 9.905, 13.872], [7.574, 0.758, 15.039], [2.729, 6.576, 21.008], [0.829, 8.625, 14.584], [0.555, 8.657, 16.264], [7.791, 7.284, 21.074], [4.814, -0.028, 16.142], [4.112, 1.729, 19.741], [5.908, 7.515, 16.548], [2.894, 9.534, 18.005], [1.154, 0.429, 21.541], [8.588, 0.991, 19.245], [8.871, 1.096, 16.064], [7.375, 6.657, 15.968], [9.306, 8.249, 20.739], [6.365, 5.16, 19.21], [2.153, 0.72, 15.361], [5.357, 2.935, 15.003], [6.735, 8.449, 18.843], [7.985, 6.664, 14.296], [-0.145, 6.926, 20.89], [4.09, 2.869, 18.55], [3.732, 7.122, 12.39], [6.175, 1.433, 21.511], [7.831, 9.755, 20.549], [9.979, 9.319, 21.859]]}, "notes_on_the_results": {"note": "This is one small cell. Its step scatters from cell to cell by 0.6 to 1.2 V, depending on the layer, so only the mean of many is a prediction. A state's shares are as the DFT code divides it among the atoms, and another division would give other shares. In 27 of the 111 cells in the mean, cutting 3 bonds or fewer would part the two films. The other 84 have a mean shift of −0.61 ± 0.08 V."}, "run_times": ["melt and quench of 2 cells with the learned potential PET-MAD, 64 runs (186 atoms): 2,496 to 8,073 s each on 4 vCPUs (AMD EPYC, Intel Xeon).", "r²SCAN relaxation, 127 runs (186 atoms): 136 to 1,476 s each on 16 vCPUs (AMD EPYC, Intel Xeon).", "HSE06 single point, 4 runs (186 atoms): 783 to 1,793 s each on 16 vCPUs (AMD EPYC, Intel Xeon)."]}